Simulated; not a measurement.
{"formula": "LaY4", "space_group": "Cmmm", "property": "a calculation that gave no result", "of": {"calculation": "the spins' linear response", "settings": {"transition": "Néel", "functional": "r2SCAN"}}, "method": {"name": "the spins' linear response, for the crystal as relaxed in r²SCAN", "program": "dft"}, "caution": "The crystal's structure or ground state is in some doubt; see the notes after the results.", "structure": {"cell": {"a": 5.568, "b": 17.131, "c": 3.6}, "sites": [["La", "2a", 0, 0, 0], ["Y", "4i", 0, 0.2007, 0], ["Y", "4j", 0, 0.3875, 0.5]], "relaxed_in": "r²SCAN", "starting_structure": "a calculated one from the Alexandria database"}, "ground_state": {"method": "r²SCAN", "program": "dft", "energy_above_hull_meV_per_atom": 53, "magnetic_order": "antiferromagnetic"}, "notes_on_the_results": {"notes": ["The calculation in r²SCAN gave no ordering temperature. The response couldn't be completed, as happens where a moment dies on the finer mesh or the state is unstable, so there are no values.", "The remaining notes are on the crystal's structure and ground state.", "Another structure of this formula, one from Alexandria in space group R-3m, lies 7 meV per atom below the crystal.", "DFT often gives a metal weak moments that the real one lacks, so this one's may not be real."]}, "run_times": {"this_calculation": ["r²SCAN single point (5 atoms, 96 k-points, spin-polarised, light settings): 22 s on 4 vCPUs (Intel Xeon).", "r²SCAN single point with exchange couplings, stopped by an error (5 atoms, 486 k-points, spin-polarised): 57 s on 16 vCPUs (AMD EPYC).", "Together these used 17 vCPU-minutes."]}}